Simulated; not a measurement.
{"formula": "Pt2PdIn", "space_group": "I-4m2", "property": "Bader charges", "method": {"name": "r²SCAN, with Bader's analysis of the density", "program": "our DFT code", "known_error": "In our tests on over 100 crystals, our DFT code's and VASP's mean charges of an element differed by 0.01 e in the median, and by about 0.3 e at most, in perchlorates, where our DFT code's match a calculation with all the electrons."}, "notes": ["Sites are numbered by element in the order of the structure's list, and are given only where an element's atoms differ by 0.05 e or more.", "A Bader charge is not an oxidation state: in a salt it's usually smaller, and in an alloy it also counts how the atoms share the space.", "Our own script averages the atoms' charges, and gives any maximum of the density on a bond between two like atoms of a non-metal or metalloid to those atoms.", "Electrons between the atoms, as in an electride, count as an atom's unless the density has a maximum there.", "The values leave out spin–orbit coupling."], "caution": "The crystal's structure or ground state is in some doubt; see the notes after the results.", "values": {"mean_charges_e": {"Pt": -0.44, "Pd": -0.13, "In": 1.01}, "charges_of_unlike_sites_e": {"Pt1": -0.48, "Pt2": -0.41}, "mean_basin_volumes_Å3": {"Pt": 17.9, "Pd": 15.4, "In": 13.6}}, "structure": {"cell": {"a": 4.13, "c": 7.603}, "sites": [["Pt", "2a", 0, 0, 0], ["Pt", "2c", 0, 0.5, 0.25], ["Pd", "2b", 0, 0, 0.5], ["In", "2d", 0, 0.5, 0.75]], "relaxed_in": "r²SCAN", "starting_structure": "a calculated one from the Alexandria database"}, "ground_state": {"method": "r²SCAN", "program": "our DFT code", "energy_above_hull_meV_per_atom": 42, "magnetic_order": "none"}, "notes_on_the_results": {"notes": ["The remaining notes are on the crystal's structure and ground state.", "Another structure of this formula, one from Alexandria in space group P4/mmm, lies 37 meV per atom below the crystal."]}, "run_times": {"this_property": ["Our DFT code, r²SCAN single point with Bader charges (4 atoms, 3,456 k-points): 27 s on 4 vCPUs (Intel Xeon)."]}}